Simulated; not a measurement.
{"formula": "Ba2YCrO6", "space_group": "Fm-3m", "property": "magnetic ordering temperature, exchange couplings and magnons", "method": {"name": "r²SCAN+U (U = 1 eV on Cr) fit to collinear orders' energies, with a classical Monte Carlo", "program": "The DFT code and UppASD 6.0.2", "known_error": "On oxides and fluorides with a U it was mostly too low, and came within a quarter of the measured ordering temperature for 7 of 9 in our first test but only 1 of 11 in a second, where it gave 0.1 to 2 times the measured one, and it was far too high for a ferromagnetic iodide."}, "notes": ["The couplings are from the energies of collinear orders, with the relaxed crystal held. 14 runs were made, in cells of up to 40 atoms. The k-meshes have 108 to 256 points.", "The Curie–Weiss temperature is much rougher than an ordering temperature, and can have the wrong sign where couplings compete.", "A coupling's neighbours are the number of such pairs that an atom of its first site has, on average.", "With the same couplings, quantum spins S would have mean-field and Curie–Weiss temperatures (S + 1)/S times as large as these classical ones.", "With a U the couplings and magnons may still be too strong. Classical spins order too low, which can hide that in the temperature.", "The remaining notes are on the crystal's structure and ground state.", "r²SCAN+U can choose the wrong magnetic order, or give one to a crystal that really has none."], "structure": {"cell": {"a": 8.223}, "sites": [["Ba", "8c", 0.25, 0.25, 0.25], ["Y", "4a", 0, 0, 0], ["Cr", "4b", 0.5, 0.5, 0.5], ["O", "24e", 0.2713, 0, 0]], "relaxed_in": "r²SCAN+U (U = 1 eV on Cr)", "starting_structure": "a calculated one from the Alexandria database"}, "values": {"curie_temperature_K": 66, "mean_field_temperature_K": 86, "curie_weiss_temperature_K": 86, "model_keeps_the_order": true, "magnon_bandwidth_meV": 63, "spin_wave_stiffness_meV_Å2": 231, "exchange_stiffness_pJ_per_m": 0.67, "mean_spins_with_what_they_induce_μB": {"Cr": 1.0}, "chief_couplings": [{"pair": "Cr–Cr", "distance_Å": 5.81, "neighbours": 6, "J_meV": 2.57}, {"pair": "Cr–Cr", "distance_Å": 5.81, "neighbours": 6, "J_meV": 1.27}, {"pair": "Cr–Cr", "distance_Å": 8.22, "neighbours": 6, "J_meV": -0.16}]}, "ground_state": {"method": "r²SCAN+U", "program": "dft", "energy_above_hull_meV_per_atom": 96, "magnetic_order": "ferromagnetic"}, "notes_on_the_results": {"notes": ["They are fitted to E = −Σ J e·e over pairs of unit vectors, so a positive J favours parallel spins. There are 3 couplings, out to 8.2 Å, which take in those of longer bonds. The fit misses the energies by 0.07 meV per spin, where those energies span 15 meV per spin. Its orbitals' filling has less symmetry than its atoms, so pairs that only the atoms' symmetry relates have couplings of their own, and the spins' order is given its best orientation to the orbitals. The model keeps that filling at every temperature.", "All of one atom's couplings add up to: Cr +22.1 meV.", "In the model this order is stable against every small turn, so no spiral, canting or other order lies lower.", "The magnons are from linear spin-wave theory without anisotropy. Their stiffness is the geometric mean of three principal values that run from 190 to 330 meV Å².", "The remaining notes are on the crystal's structure and ground state.", "In our tests on oxides of tetravalent or pentavalent Cr, so narrow a gap in r²SCAN with a U was typically a quarter of HSE06's. So it may be several times too narrow, though the only one that we could set against measurement was too wide."]}, "run_times": {"this_property": ["r²SCAN+U single point, 14 runs (spin-polarised): from 24 s (20 atoms, 216 k-points) to 3.2 min (40 atoms, 128 k-points) on 16 vCPUs (Intel Xeon), summing to 19 min.", "UppASD, classical Heisenberg Monte Carlo temperature scan with the model's ground state and spin waves (1 spin and 9 couplings per cell, supercells of some thousands of spins): 23 s on 16 vCPUs (AMD EPYC).", "Together these used 5.2 vCPU-hours."]}}